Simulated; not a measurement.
{"material": "amorphous Si₈₉C₆N₅ at 2.272 g/cm³", "nominal_atomic_percent": {"C": 6.0, "N": 5.0, "Si": 89.0}, "how_its_cells_were_made": "Learned potentials (NEPs) cooled 6 melts of about 100 atoms (starting temperature 2200 to 2600 K) at 4.8 to 21 K/ps, at the stated density. Of several coolings of each, the amorphous one of lowest energy was annealed by the learned potential PET-MAD. The amorphous ones were 1 from NEP89 and 5 from the NEP fitted to PBEsol. VASP, in r²SCAN+rVV10 without spin, then relaxed each glass's atoms at 0 K. Springs hindered gas molecules from forming while it was hot. The density is an input. So fast a quench leaves far more dangling bonds than a real film has, and the composition may really crystallise or unmix.", "cell": "Number 4 of 6. One cell's values scatter about the glass's.", "atoms_in_the_cell": {"C": 6, "N": 6, "Si": 90}, "structure": {"method": "A learned potential's quench, last relaxed in r²SCAN+rVV10 by our DFT code.", "cubic_cell_side_angstrom": 12.518, "positions_angstrom": {"C": [[8.07, 3.57, 9.43], [10.42, 0.64, 9.44], [9.84, 11.39, 12.06], [10.77, 1.99, 11.99], [5.17, 0.6, 0.53], [7.74, 0.81, 11.18]], "N": [[8.26, 3.41, 12.35], [5.94, 3.33, 1.52], [7.89, 1.29, 1.68], [5.74, 2.88, 11.22], [8.44, 3.86, 2.64], [3.43, 3.14, 0.18]], "Si": [[5.36, 4.42, 2.8], [8.17, 10.69, 0.21], [10.7, 7.23, 4.77], [8.9, 10.33, 4.81], [1.1, 6.65, 5.65], [4.6, 0.14, 9.34], [12.4, 5.39, 2.47], [5.11, 4.19, 10.21], [10.59, 5.45, 1.04], [7.76, 2.44, 7.95], [4.46, 3.76, 7.97], [1.57, 9.36, 2.75], [0.29, 7.42, 3.56], [10.87, 10.42, 10.76], [8.66, 5.56, 2.28], [11.35, 2.27, 9.02], [1.26, 5.51, 0.52], [5.11, 6.6, 1.91], [6.41, 10.12, 11.28], [7.45, 2.65, 11.0], [3.38, 8.65, 8.56], [10.8, 5.84, 8.27], [10.42, 9.08, 6.12], [2.71, 2.1, 4.88], [9.97, 3.71, 12.0], [5.18, 9.42, 5.47], [3.43, 11.01, 5.67], [8.21, 6.63, 11.33], [0.88, 11.89, 8.01], [6.8, 12.07, 10.01], [3.94, 12.38, 11.69], [4.81, 5.49, 6.34], [7.64, 3.0, 1.41], [3.97, 9.93, 1.96], [0.84, 1.37, 1.79], [7.19, 6.74, 0.88], [5.1, 7.72, 7.14], [0.96, 7.35, 11.14], [10.99, 11.53, 1.09], [2.15, 3.36, 1.37], [9.29, 9.49, 9.29], [2.68, 5.0, 5.45], [0.53, 10.42, 0.92], [11.61, 5.48, 6.01], [4.2, 10.03, 12.09], [1.25, 10.64, 4.74], [4.16, 0.35, 4.37], [1.29, 7.92, 7.63], [7.63, 2.87, 5.61], [9.09, 0.52, 8.22], [8.52, 8.65, 1.31], [6.6, 4.9, 4.86], [5.02, 2.5, 0.27], [0.03, 12.51, 3.78], [0.48, 1.74, 7.36], [3.21, 11.11, 8.1], [11.17, 1.37, 1.18], [6.97, 11.1, 5.98], [9.65, 0.61, 11.21], [7.19, 5.27, 9.63], [9.47, 7.74, 7.8], [9.33, 3.03, 3.93], [7.82, 8.71, 3.5], [7.15, 7.2, 8.2], [2.4, 3.14, 6.99], [5.46, 8.62, 3.23], [10.25, 11.64, 3.34], [5.52, 1.7, 7.76], [0.93, 4.34, 10.85], [3.15, 8.23, 10.97], [0.31, 1.92, 5.02], [12.5, 1.96, 11.07], [8.39, 6.6, 4.32], [11.6, 3.84, 4.29], [9.36, 1.12, 2.66], [12.06, 12.24, 9.91], [12.01, 8.84, 11.99], [9.92, 4.08, 9.59], [6.13, 0.87, 5.61], [7.98, 11.07, 8.13], [10.17, 7.5, 0.07], [4.08, 12.3, 1.99], [7.1, 0.27, 0.48], [3.24, 4.48, 11.53], [0.1, 9.92, 6.74], [2.04, 12.32, 0.59], [3.45, 6.55, 0.17], [7.43, 8.45, 10.17], [0.42, 6.22, 9.2], [3.17, 3.87, 3.45]]}}, "density": {"method": "It's an input.", "g_per_cm3": 2.27}, "pressure": {"method": "The static pressure at that density, in r²SCAN+rVV10 by our DFT code.", "known_error": "It was within 1.5 GPa of VASP's in 19 films. It depends on the quench, and isn't a prediction of a deposited film's stress.", "gpa": -2.3}, "thermal_conductivity": {"method": "Calculated by the harmonic theory of Allen and Feldman, in r²SCAN+rVV10 without spin, by our plane-wave PAW DFT code. That relaxed the cell's atoms again at its volume, to 0.003 eV/Å, and found its force constants by perturbation theory, at 500 eV and the k-point (¼, ¼, ¼). They were interpolated to 4×4×4 wavevectors, with the long-ranged forces of the Born charges. A mode's diffusivity sums its couplings to the others by the heat flux, and we gave that sum's delta function a Gaussian's standard deviation of 1.1 meV, which is four spacings of the lower half of the modes. The modes have Bose–Einstein statistics, and the structure is frozen at every temperature. Anharmonicity, the long free paths of sound waves, any electrons' heat and a film's interfaces are left out.", "known_error": "It failed its check, and can read far too low. For 17 films of silicon nitride, silicon and carbon at room temperature, it gave a median 0.7 of the measured value, and 0.4 to 1.0 for eight in ten. It told them apart no better than one constant does. Hydrogenated silicon came out at a third of the measured value, and a bulk diamond-like carbon at under a tenth. Three carbon films read 0.8 to 1.5 at room temperature, and 0.4 to 0.9 at 100 K.", "cautions": ["Some of these results are doubtful; see the notes after them."], "at_300_k_w_per_m_k": 0.733, "along_x_y_and_z_at_300_k_w_per_m_k": [0.732, 0.756, 0.711], "by_temperature_w_per_m_k": {"100 K": 0.43, "150 K": 0.572, "200 K": 0.654, "250 K": 0.703, "300 K": 0.733, "400 K": 0.767, "500 K": 0.784, "600 K": 0.793}, "notes_on_the_results": {"cautions": ["In this cell, halving or doubling the Gaussian changes the value at 300 K by 12%.", "In this cell, halving or doubling the Gaussian changes the value at 100 K by 20%."]}}, "dielectric_response": {"method": "Perturbation theory in r²SCAN+rVV10 by our DFT code, on a shifted 2×2×2 mesh, with the ions' part from the harmonic modes at Γ. One soft mode can dominate that part in a cell.", "known_error": "These weren't checked against measurements, and defect levels in a quenched cell's gap can inflate them. In 16 cells the electronic constant was a median 7% above that of a method in VASP, and the static one 11%.", "electronic_dielectric_constant": 18.0, "static_dielectric_constant": 20.0, "mean_born_charges_e": {"C": -3.06, "N": -3.34, "Si": 0.43}}, "run_times": ["r²SCAN+rVV10 relaxation, perturbation theory with a field and Allen–Feldman sums in our DFT code (102 atoms): 1,930 s on 16 vCPUs (AMD EPYC)."]}